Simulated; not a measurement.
{"formula": "Ag2BiTeO6", "space_group": "R-3", "property": "a calculation that gave no result", "of": {"calculation": "magnetocrystalline anisotropy", "settings": {"functional": "r2SCAN", "self-consistent": false}}, "method": {"name": "magnetocrystalline anisotropy, for the crystal as relaxed in r²SCAN", "program": "dft"}, "notes": ["The remaining notes are on the crystal's structure and ground state.", "Without a U, r²SCAN can turn an insulating oxide or halide with moments into a metal.", "r²SCAN can give a metal moments that are too large, or that the real one lacks, and can choose the wrong order."], "caution": "The crystal's structure or ground state is in some doubt; see the notes after the results.", "structure": {"cell": {"a": 5.718, "c": 14.117}, "sites": [["Ag", "6c", 0, 0, 0.25], ["Bi", "3a", 0, 0, 0], ["Te", "3b", 0, 0, 0.5], ["O", "18f", 0.0347, 0.4124, 0.2452]], "relaxed_in": "r²SCAN", "starting_structure": "a calculated one from the Alexandria database"}, "ground_state": {"method": "r²SCAN", "program": "dft", "energy_above_hull_meV_per_atom": 77, "magnetic_order": "ferromagnetic", "kind_of_order_is_decided_in_this_method": false}, "notes_on_the_results": {"notes": ["The anisotropy is not settled, since in r²SCAN the moments shrink to 0.05 μB or less, from 0.08 in the ground state.", "The remaining notes are on the crystal's structure and ground state.", "The magnetic order is undecided, since the lowest states are too close to rank with confidence."]}, "run_times": {"this_calculation": ["r²SCAN single point with force-theorem magnetic anisotropy (10 atoms, 7×7×7 k-mesh, spin-polarised): 38 s on 16 vCPUs (Intel Xeon)."]}}